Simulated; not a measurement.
{"formula": "Ca3Rh2Bi3", "space_group": "Cmcm", "property": "plasma frequency and Fermi velocity", "method": {"name": "r²SCAN+rVV10", "program": "The DFT code and BoltzTraP2 26.3.1", "known_error": "In our tests on 28 metals, its plasma frequencies missed the measured ones by 13% in the median and were mostly too high, most of all in the magnets Fe and FeSn, at 1.7 and 2.6 times the measured."}, "notes": ["BoltzTraP2 interpolated the bands from 620 irreducible k-points. The sums over the Fermi surface are at 300 K, without spin–orbit coupling. The plasma frequency is Drude's, unscreened. All electrons are taken to have one mean free path λ, which isn't calculated. Correlations that make electrons heavier are left out."], "values": {"plasma_frequency_eV": 3.01, "rms_fermi_velocity_1e5_m_per_s": 4.24, "resistivity_times_mean_free_path_1e-16_ohm_m2": 25.2, "lowest_plasma_frequency_eV": 2.39, "highest_plasma_frequency_eV": 3.97, "resistivity_times_mean_free_path_along_best_axis_1e-16_ohm_m2": 16.2, "resistivity_times_mean_free_path_along_worst_axis_1e-16_ohm_m2": 36.3}, "structure": {"cell": {"a": 4.655, "b": 11.233, "c": 15.376}, "sites": [["Ca", "4c", 0, 0.1476, 0.25], ["Ca", "8f", 0, 0.4231, 0.1105], ["Rh", "8f", 0, 0.2926, 0.6037], ["Bi", "4c", 0, 0.8494, 0.25], ["Bi", "8f", 0, 0.1344, 0.0365]], "relaxed_in": "r²SCAN+rVV10", "starting_structure": "a calculated one from the Alexandria database"}, "ground_state": {"method": "r²SCAN+rVV10", "program": "dft", "energy_above_hull_meV_per_atom": 40, "magnetic_order": "none"}, "notes_on_the_results": {"notes": ["The plasma frequency is 3.97 eV along a, 2.40 along b and 2.39 along c, with a root mean square of 3.01. On their own k-mesh, these sums have 0.48 states per eV and atom at the Fermi level.", "The resistivity times λ is 16.2 × 10⁻¹⁶ Ω m² along a, 33.6 along c and 36.3 along b, with a harmonic mean of 25.2."]}, "run_times": {"this_property": ["r²SCAN+rVV10 single point with band energies, 7 runs (16 atoms, 120 k-points): from 20 s (bands at 50 k-points) to 2.2 min (bands at 320 k-points) on 16 vCPUs, summing to 7.1 min.", "BoltzTraP2, band interpolation and Boltzmann transport, 4 runs (16 atoms, 8 bands): from 2 s (50 irreducible k-points) to 4 s (620 irreducible k-points) on 4 vCPUs (Intel Xeon), summing to 12 s.", "Together these used 1.9 vCPU-hours."]}}